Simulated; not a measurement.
{"formula": "KMgBO3", "space_group": "P2_13", "property": "electric field gradients and quadrupole couplings", "method": {"name": "r²SCAN", "program": "dft", "known_error": "In our tests on 74 crystals, 83 quadrupole couplings of various elements lay typically 10% from the measured ones, and within 25% four times in five, though small ones can be far off."}, "notes": ["The gradients are for atoms at rest. Vzz is the tensor's principal value of largest size. A coupling is the size of eQVzz/h, for the isotope's tabulated quadrupole moment Q (Stone, IAEA, INDC(NDS)-0833, 2021).", "The remaining notes are on the crystal's structure and ground state.", "The gap in r²SCAN is typically 20 to 30% too narrow, by our tests."], "caution": "Some of these results are doubtful; see the notes after them.", "structure": {"cell": {"a": 6.813}, "sites": [["K", "4a", 0.1152, 0.1152, 0.1152], ["Mg", "4a", 0.3939, 0.3939, 0.3939], ["B", "4a", 0.8444, 0.8444, 0.8444], ["O", "12b", 0.0047, 0.3345, 0.7891]], "relaxed_in": "r²SCAN", "starting_structure": "a measured one from the Crystallography Open Database"}, "values": {"sites": {"K": {"Vzz_1e21_V_per_m2": -0.179, "asymmetry": 0.0, "isotope": "39K", "quadrupole_coupling_size_MHz": 0.261, "highest_NQR_line_MHz": 0.131}, "Mg": {"Vzz_1e21_V_per_m2": -0.087, "asymmetry": 0.0, "isotope": "25Mg", "quadrupole_coupling_size_MHz": 0.419, "highest_NQR_line_MHz": 0.126}, "B": {"Vzz_1e21_V_per_m2": 2.56, "asymmetry": 0.0, "Vzz_axis": "along ⟨111⟩", "isotope": "11B", "quadrupole_coupling_size_MHz": 2.51, "highest_NQR_line_MHz": 1.26}, "O": {"Vzz_1e21_V_per_m2": 3.96, "asymmetry": 0.83, "isotope": "17O", "quadrupole_coupling_size_MHz": 2.45, "highest_NQR_line_MHz": 0.666}}}, "ground_state": {"method": "r²SCAN", "program": "dft", "energy_above_hull_meV_per_atom": 1, "magnetic_order": "none"}, "notes_on_the_results": {"notes": ["Among the atoms of B, Vzz lies along 4 different directions.", "By Löwdin's projections, B's p orbital along the axis of Vzz holds 0.64 electrons, and the two across it 0.67 each on average. These counts move charge from anions to cations, so they compare only between sites with like neighbours, and to about 0.03 electron. In our tests an imbalance of under 0.2 electron followed the gradient poorly.", "Where the asymmetry is near 1, Vzz's sign and axis say little."]}, "run_times": {"this_property": ["r²SCAN single point with electric field gradients (24 atoms, 128 k-points): 13 s on 4 vCPUs (AMD EPYC).", "r²SCAN single point (24 atoms, 128 k-points): 19 s on 4 vCPUs (AMD EPYC).", "Together these used 2.1 vCPU-minutes."]}}